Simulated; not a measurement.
{"formula": "NH4Cl", "space_group": "P-43m", "property": "relaxed structure and ground state", "method": {"name": "B3LYP", "program": "dft", "in_general": "The crystal is relaxed with density functional theory in a plane-wave PAW code, using B3LYP, a hybrid functional that was fitted to molecules, with a fifth of exact exchange, with spin. DFT starts from a learned potential's guess (PET-MAD or PET-OMat) where that lies near the starting structure, and from the starting structure too where the guess goes far. A few collinear magnetic orders are tried wherever a moment survives, and the relaxation keeps the starting symmetry unless such an order lowers it. All this is at 0 K, for perfectly ordered crystals, without zero-point energy, spin–orbit coupling, a Hubbard U or long-range dispersion forces. Here r²SCAN relaxes each crystal first and searches its magnetic orders. B3LYP then relaxes it again on a coarser k-mesh, and its energy is corrected to the usual mesh by the change that r²SCAN shows between the two. In HSE06, where we tested it, that leaves an error of about 2 meV per atom in an insulator, and up to 20 in a metal. Where both functionals give a crystal no moments and a gap of over 0.15 eV, and r²SCAN shows that the coarser mesh displaces its structure, that is corrected in the same way.", "caveats": ["At room temperature it is cubic, with its NH₄ ions in two orientations at random. This is the cubic form that it takes when cold, in which they all have the same."]}, "structure": {"cell": {"a": 3.924}, "sites": [["N", "1a", 0, 0, 0], ["H", "4e", 0.1514, 0.1514, 0.1514], ["Cl", "1b", 0.5, 0.5, 0.5]], "relaxed_in": "B3LYP", "starting_structure": "a calculated one from the Materials Project", "before_relaxation": {"space_group": "P-43m", "cell": {"a": 3.809}, "sites": [["N", "1a", 0, 0, 0], ["H", "4e", 0.1567, 0.1567, 0.1567], ["Cl", "1b", 0.5, 0.5, 0.5]]}}, "values": {"volume_Å3_per_atom": 10.07, "density_g_per_cm3": 1.47, "formation_energy_eV_per_atom": -0.563, "band_gap_eV": 6.43, "least_direct_gap_eV": 6.46, "magnetic_order": "none"}, "notes_on_the_results": {"notes": ["Relaxed NH₄Cl: space group P-43m, 6 atoms in the primitive cell, 10.07 Å³ per atom, 1.47 g/cm³", "Neighbours: N has 4 H at 1.03 Å. H has 1 N at 1.03 Å, and faces 1 Cl at 2.37 Å (N–H···Cl 180°). Cl has 4 H at 2.37 Å.", "The strongest bonds, judged by their lengths, form separate NH₄ groups and single Cl atoms, and the shortest contact between those is H–Cl at 2.37 Å. Between atoms other than H it is N–Cl at 3.40 Å.", "Formation energy: −0.563 eV per atom, from N₂ molecules, H₂ molecules and Cl₂ molecules.", "Magnetism: no moments.", "r²SCAN had relaxed the crystal to 9.38 Å³ per atom.", "Band gap (B3LYP): 6.43 eV, indirect, from M to Γ. The least direct gap is 6.46 eV, at Γ. On this structure r²SCAN's gap is 5.36 eV, and its least direct gap is 5.38 eV."]}, "run_times": {"this_calculation": ["r²SCAN single point, 3 runs (6 atoms): from 3 s (54 k-points) to 6 s (256 k-points, spin-polarised) on 4 vCPUs (Intel Xeon), summing to 13 s.", "r²SCAN relaxation, 2 runs (6 atoms): 4 s (256 k-points, 6 steps) and 5 s (686 k-points, 2 steps) on 4 vCPUs.", "B3LYP relaxation (6 atoms, 54 k-points, 6 steps): 13 s on 16 vCPUs (Intel Xeon).", "r²SCAN single point with band energies, 2 runs (6 atoms, 128 k-points): 3 s (bands at 45 k-points) and 3 s (bands at 6 k-points) on 4 vCPUs (Intel Xeon).", "B3LYP single point with band energies (6 atoms, 5×5×5 k-mesh, bands at 1 k-point): 5 s on 16 vCPUs (AMD EPYC).", "Together these used 6.7 vCPU-minutes."]}}